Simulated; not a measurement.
{"formula": "CdTe", "space_group": "F-43m", "property": "a dopant's or impurity's charge states, levels and formation energy", "of": {"defect": "Au on Cd's site"}, "series": ["Guests on Cd's site in CdTe (F-43m)", "Au on Cd's site in different crystals"], "results": {"r²SCAN+rVV10": {"method": {"name": "r²SCAN+rVV10 supercell at one k-point, searched from several starting structures in PBEsol, corrected for its size, and set against HSE06's band edges, with the energies of the states that are stable or nearly so from a larger supercell of 128 atoms at four k-points", "program": "VASP 6.6.1 for the supercells and the alignment of the band edges, and our DFT code for the host's permittivities, gap in HSE06 and competing phases, with our own scripts for the search, the relaxations and the size correction", "known_error": "As it's run here, against 33 measured levels of 4d and 5d metals on a site (21 in Si or Ge), this method was 0.18 eV off on average, or 14% of the gap (35% at worst), and mostly too high, where guessing mid-gap is 26% off. Any that it didn't find in the gap (5) count as at its edge. That passed our mark. As it's run here, 23 levels of single acceptors were 0.20 eV from measured ones on average, or 48% of their mean depth, and mostly too deep. It gave no value for 1 more, which may be the harder ones. The tests of the method as it's run here weren't blind: the calculation, and our rules for which values count, were refined after results on those cases had been seen, though nothing was fitted to them. With earlier builds and no larger supercell, a blind test missed our pass mark on 15 acceptors, whose depths were 0.20 eV from measured ones on average (75% of the mean depth), and mostly too large. Localised holes have come out as much as 0.8 eV too deep, which for Zn in Ga₂O₃ was 108% of the measured depth. Formation energies were checked only for 8 interstitial 3d metals in Si, and were 0.43 eV (16%) from measured ones on average, and mostly too low.", "formation_energies": "They are VASP's, all raised by 0.07 eV, which is our DFT code's difference from it on single points at a charge of −1, each with its own elements. That is because VASP's PAW files here are lighter."}, "values": {"host_band_gap_in_HSE06_eV": 1.57, "stable_charges": [0, -1], "further_charges_may_be_stable": true, "transition_levels": [{"charges": "0/-1", "rests_on": "the carrier's orbital in the distorted cell without it, which avoids self-interaction", "above_valence_band_eV": 0.56, "below_conduction_band_eV": 1.01, "kind": "hole localised at the defect"}], "formation_energy_with_fermi_level_at_valence_band_top_eV": {"0": 1.88, "-1": 2.44}, "formation_energy_with_fermi_level_in_mid_gap_eV": 1.65, "growth_for_these_energies": {"chemical_potentials_from_elements_at_0_K_eV": {"Au": 0.0, "Cd": 0.0}}, "unpaired_electrons": {"0": 1, "-1": 0}}, "bader_charges": {"method": "Bader's partition of r²SCAN+rVV10's density in our DFT code, on VASP's structures and spins, in units of e. They are usually much smaller than formal charges.", "by_the_cell's_charge": {"−1": {"guest": -0.24, "atom_that_it_replaces": 0.61, "nearest_neighbours": [{"element": "Te", "count": 4, "mean_charge": -0.46, "in_the_perfect_crystal": -0.61}]}}}, "second_code": {"method": "Our DFT code repeated the stable states in r²SCAN+rVV10 as single points on VASP's structures and spins, with its own PAW files and its own energies of the elements. It then searched each for a lower electronic state, with the spin free and the atoms held. The structures, the band edges, any change in a larger supercell and any hydrogen-like estimate are taken from the first calculation, so those aren't checked. For a localised carrier only the closed shell at its structure was repeated, since its energy is taken from that.", "levels_above_valence_band": {"(0/−1)": {"VASP_eV": 0.56, "dft_eV": 0.56, "difference_as_percent_of_the_gap": -0.3}}, "formation_energy_from_the_elements_in_mid_gap": {"VASP_eV": 1.58, "dft_eV": 1.65, "difference_as_percent": 4.5}, "search_by_charge": {"−1": "It found no state more than 0.05 eV lower."}}}, "HSE06": {"method": {"name": "HSE06 supercell at one k-point, with the atoms relaxed from where r²SCAN+rVV10 left them after a search in PBEsol, and corrected for its size, with r²SCAN+rVV10's changes of energy in a larger supercell of 128 atoms at four k-points", "program": "Our DFT code, after the semilocal runs in VASP 6.6.1, with our own scripts for the search, the relaxations and the size correction", "known_error": "As it's run here, against 33 measured levels of 4d and 5d metals on a site (21 in Si or Ge), this method was 0.12 eV off on average, or 10% of the gap (32% at worst), and mostly too high, where guessing mid-gap is 26% off. Any that it didn't find in the gap (6) count as at its edge. That passed our mark. As it's run here, 22 levels of single acceptors were 0.12 eV from measured ones on average, or 29% of their mean depth. It gave no value for 2 more, which may be the harder ones. The tests of the method as it's run here weren't blind: the calculation, and our rules for which values count, were refined after results on those cases had been seen, though nothing was fitted to them. It usually binds a localised hole less deeply than the study in r²SCAN does."}, "values": {"host_band_gap_eV": 1.58, "stable_charges": [0, -1], "further_charges_may_be_stable": true, "transition_levels": [{"charges": "0/-1", "above_valence_band_eV": 0.38, "below_conduction_band_eV": 1.19}], "capture_of_a_carrier": {"charge_before": 0, "captures": "electron", "zero_phonon_line_eV": 1.19, "relaxation_energy_eV": 0.13, "mean_phonon_energy_meV": null, "huang_rhys_factor": null, "classical_barrier_to_nonradiative_capture_eV": null, "emission_peak_if_radiative_eV": 1.06, "emission_width_at_300_K_eV": 0.2}}}, "DD-RSH-CAM": {"method": {"name": "DD-RSH-CAM supercell at one k-point, with the atoms relaxed from where r²SCAN+rVV10 left them after a search in PBEsol, and corrected for its size, with r²SCAN+rVV10's changes of energy in a larger supercell of 128 atoms at four k-points", "program": "Our DFT code, after the semilocal runs in VASP 6.6.1, with our own scripts for the search, the relaxations and the size correction", "known_error": "As it's run here, against 31 measured levels of 4d and 5d metals on a site (21 in Si or Ge), this method was 0.17 eV off on average, or 13% of the gap (32% at worst), and mostly too high, where guessing mid-gap is 25% off. Any that it didn't find in the gap (6) count as at its edge. That passed our mark. It gave no value for 2 more. As it's run here, 20 levels of single acceptors were 0.53 eV from measured ones on average, or 122% of their mean depth, and mostly too deep. We count that as a miss. It gave no value for 4 more, which may be the harder ones. The tests of the method as it's run here weren't blind: the calculation, and our rules for which values count, were refined after results on those cases had been seen, though nothing was fitted to them. Localised holes have come out over 1 eV too deep, which for Li in MgO is over 150% of the measured depth."}, "values": {"host_band_gap_eV": 1.96, "stable_charges": [0, -1], "further_charges_may_be_stable": true, "transition_levels": [{"charges": "0/-1", "above_valence_band_eV": 0.49, "below_conduction_band_eV": 1.47}], "capture_of_a_carrier": {"charge_before": 0, "captures": "electron", "zero_phonon_line_eV": 1.47, "relaxation_energy_eV": 0.14, "mean_phonon_energy_meV": null, "huang_rhys_factor": null, "classical_barrier_to_nonradiative_capture_eV": null, "emission_peak_if_radiative_eV": 1.33, "emission_width_at_300_K_eV": 0.2}}}}, "formation_energy_from_the_elements_in_mid_gap": {"about": "The guest comes from its element at 0 K, and any atom that it replaces returns to its own, so no compound limits their chemical potentials. The Fermi level is in the middle of HSE06's gap, and each method has its own lowest charge there. The elements have r²SCAN's structures and magnetic orders in each method, but for weak moments and moves worth under 0.05 eV, and any change that r²SCAN found in a larger supercell is added in each. Unless it's noted otherwise, the r²SCAN and rev-vdW-DF2 values are VASP's, shifted by our DFT code's difference from it on single points in r²SCAN. The HSE06 value comes from the same code and supercells as its levels, with no dispersion forces. The rev-vdW-DF2 value comes from single points in VASP on r²SCAN's structures and spins, at each charge within 0.5 eV of the lowest in r²SCAN. HSE06's and rev-vdW-DF2's formation energies haven't been checked against measurements.", "r²SCAN+rVV10": {"program": "VASP, shifted towards our DFT code", "charge": -1, "energy_eV": 1.65}, "HSE06": {"program": "our DFT code", "charge": -1, "energy_eV": 1.45, "by_charge_with_fermi_level_at_valence_band_top_eV": {"0": 1.86, "−1": 2.24}}, "rev-vdW-DF2": {"program": "VASP, shifted towards our DFT code", "charge": -1, "energy_eV": 1.39}, "agreement": {"on_the_sign": "they agree", "spread_eV": 0.26, "spread_as_percent_of_the_mean_size": 17}}, "explaining_quantities": {"about": "These are for the first supercell, and the charges that came out stable, except those whose energy is only an estimate. Each functional relaxes from the last one's structure, and stops once it's predicted to gain under 8 meV more (16 in r²SCAN, after its first step), so distances may be a few hundredths of an Å off its own minimum, or still the last one's. One k-point can split bonds that should be equal, by as much as 6% for a soft centre in a narrow gap, and so a splitting of that size doesn't show a real distortion. A guest's move off its site may be false too. Orbitals are Kohn–Sham ones at the supercell's one k-point, which misses the band edges, and count from that functional's own valence-band top with no correction for the cell's charge, so they aren't transition levels. The nearest atoms needn't all be bonded.", "host_band_edges_on_r²SCAN+rVV10's_structure_with_the_mean_potentials_aligned": {"r²SCAN+rVV10": {"valence_band_top_eV": 0.0, "conduction_band_bottom_eV": 1.17}, "HSE06": {"valence_band_top_eV": -0.25, "conduction_band_bottom_eV": 1.32}}, "host_static_permittivity_in_r²SCAN_principal_values": [10.4, 10.4, 10.4], "r²SCAN+rVV10": {"moments_and_shares": "within VASP's atomic spheres", "nearest_atoms_of_the_replaced_atom_Å": {"Te": [2.81, 2.82, 2.83, 2.83]}, "by_charge": {"0": {"nearest_atoms_Å": {"Te": [2.71, 2.71, 2.74, 2.74]}, "guest_off_its_site_Å": 0.05, "largest_move_of_a_host_atom_Å": 0.13, "percent_of_the_trapped_carrier_on_the_guest": 27}, "-1": {"no_atom_moved_in_this_functional": true, "nearest_atoms_Å": {"Te": [2.7, 2.71, 2.73, 2.74]}, "guest_off_its_site_Å": 0.03, "the_cell's_moment_μB": 0, "highest_filled_orbital": {"eV": 0.29, "percent_on_the_guest": 24}, "lowest_empty_orbital": {"eV": 2.15, "percent_on_the_guest": 1}}}}, "HSE06": {"moments_and_shares": "Hirshfeld's and Voronoi's, in our DFT code", "nearest_atoms_of_the_replaced_atom_Å": {"Te": [2.81, 2.82, 2.83, 2.83]}, "by_charge": {"0": {"nearest_atoms_Å": {"Te": [2.73, 2.73, 2.75, 2.76]}, "guest_off_its_site_Å": 0.05, "largest_move_of_a_host_atom_Å": 0.13, "the_cell's_moment_μB": 1, "moment_on_the_guest_μB": 0.17, "highest_filled_orbital": {"eV": -0.01, "percent_on_the_guest": 5}, "lowest_empty_orbital": {"eV": 0.47, "percent_on_the_guest": 17}}, "-1": {"nearest_atoms_Å": {"Te": [2.73, 2.74, 2.76, 2.77]}, "guest_off_its_site_Å": 0.04, "largest_move_of_a_host_atom_Å": 0.09, "the_cell's_moment_μB": 0, "highest_filled_orbital": {"eV": 0.22, "percent_on_the_guest": 14}, "lowest_empty_orbital": {"eV": 2.6, "percent_on_the_guest": 1}}}}, "DD-RSH-CAM": {"moments_and_shares": "Hirshfeld's and Voronoi's, in our DFT code", "nearest_atoms_of_the_replaced_atom_Å": {"Te": [2.81, 2.82, 2.83, 2.83]}, "by_charge": {"0": {"nearest_atoms_Å": {"Te": [2.73, 2.73, 2.76, 2.76]}, "guest_off_its_site_Å": 0.05, "the_cell's_moment_μB": 1, "moment_on_the_guest_μB": 0.15, "highest_filled_orbital": {"eV": -0.03, "percent_on_the_guest": 4}, "lowest_empty_orbital": {"eV": 0.72, "percent_on_the_guest": 15}}, "-1": {"nearest_atoms_Å": {"Te": [2.74, 2.74, 2.77, 2.78]}, "guest_off_its_site_Å": 0.04, "largest_move_of_a_host_atom_Å": 0.08, "the_cell's_moment_μB": 0, "highest_filled_orbital": {"eV": 0.2, "percent_on_the_guest": 12}, "lowest_empty_orbital": {"eV": 2.99, "percent_on_the_guest": 1}}}}}, "structure": {"host": {"relaxed_in": "r²SCAN+rVV10", "relaxed_by": "our DFT code", "cell": {"a": 6.517}, "sites": [["Cd", "4a", 0, 0, 0], ["Te", "4c", 0.25, 0.25, 0.25]], "starting_structure": "a measured one from the Crystallography Open Database"}, "defect_in_r²SCAN+rVV10": {"supercell_vectors_Å": [[9.775, 0.0, -9.775], [0.0, 9.775, -9.775], [9.775, 9.775, 0.0]], "the_16_nearest_atoms_from_the_guest_by_charge_Å": {"0": [["Te", 1.57, 1.53, 1.59], ["Te", -1.59, 1.53, -1.58], ["Te", 1.53, -1.67, -1.54], ["Te", -1.54, -1.66, 1.55], ["Cd", 3.2, -0.04, -3.2], ["Cd", -3.21, -0.04, 3.22], ["Cd", 3.23, 3.22, 0.05], ["Cd", -3.24, 3.21, -0.04], ["Cd", -0.05, 3.22, -3.23], ["Cd", 0.03, 3.22, 3.24], ["Cd", -3.24, -0.01, -3.23], ["Cd", 3.23, -0.01, 3.24], ["Cd", 3.23, -3.3, 0.01], ["Cd", -3.23, -3.3, 0.0], ["Cd", 0.0, -3.3, -3.23], ["Cd", 0.0, -3.3, 3.24]], "-1": [["Te", 1.55, 1.55, 1.58], ["Te", -1.59, 1.55, -1.56], ["Te", 1.56, -1.6, -1.57], ["Te", -1.59, -1.59, 1.57], ["Cd", 3.21, 3.22, 0.06], ["Cd", -0.07, 3.22, -3.22], ["Cd", 3.2, 0.02, 3.24], ["Cd", 0.02, 3.21, 3.24], ["Cd", 3.22, -0.06, -3.23], ["Cd", 3.21, -3.25, -0.03], ["Cd", -3.25, 3.21, -0.03], ["Cd", -3.24, 0.03, -3.21], ["Cd", 0.03, -3.25, -3.21], ["Cd", -3.24, -0.05, 3.23], ["Cd", -0.07, -3.24, 3.23], ["Cd", -3.24, -3.24, 0.06]]}}}, "notes": {"on all the methods": ["Charges from +3 to −1 were calculated, in a supercell of 54 atoms whose images lie 13.8 Å apart. There, at one mean-value k-point, away from Γ, VASP relaxed 29 defect structures with PBEsol, and then, with r²SCAN+rVV10, the best at each charge that the defect held. A relaxation stops, often at its first step in the second functional, once it is predicted to gain under 4 meV more in the first or 8 meV in the second (16 after its first step), and that gain is counted. One that runs out of steps may have up to 50 meV left. The size correction (after Kumagai and Oba) uses a static permittivity of 10.4. Of the structures in PBEsol, 12 began from random distortions, at charges of +1, 0 and −1. Where PBEsol left other forms near the best there, the lowest few were relaxed in r²SCAN+rVV10 too. That stage found no clearly lower state that is counted.", "Only the nearest neighbours are listed, so longer bonds may be left out.", "Every value leaves out spin–orbit coupling, which in r²SCAN+rVV10 narrows the host's gap by 0.26 eV (22%). It is strong in the 5d shell of Au, so any level or spin that involves that shell is less sure.", "The host was relaxed with its symmetry kept. On a coarser k-mesh that both codes took, VASP's gap with the supercell's PAW files differs from our DFT code's in HSE06 by −0.092 eV (−5.8%), and in DD-RSH-CAM by −0.060 eV (−3.1%). The conduction-band bottom is set by our DFT code's gap, so depths below it from VASP's cells would change by as much against VASP's own.", "DD-RSH-CAM's share of exact exchange comes from the electronic permittivity in r²SCAN, and wasn't made self-consistent. Fitted to the screening in the random-phase approximation on r²SCAN's bands, its inverse range is 1.14 Å⁻¹.", "The search can still miss a lower structure. In 91 settled defects of a random sample, twelve further random starting structures at each charge that they held lowered the least energy at some Fermi level by over 0.1 eV in 11, in r²SCAN's first supercell. The median of those falls was 0.4 eV (17% of the gap), and the largest 1.9 eV. Counting unstable charges too, 27 of 424 states fell by over 0.1 eV. This record's values include no such further random structures.", "To scale any error here, 0.1 eV is 6.3% of this crystal's gap in HSE06. The tests and other runs of ours that the methods' notes cite mostly used earlier builds of the programs."], "on r²SCAN+rVV10": ["Aligned by the mean electrostatic potential, HSE06's valence-band top lies 0.25 eV below r²SCAN+rVV10's, and its conduction-band bottom 0.15 eV above r²SCAN+rVV10's, whose gap is 1.17 eV with the supercell's settings. Unless it is said below, a deep level stays put while those edges move, so its depth changes by that edge's shift.", "With r²SCAN+rVV10, VASP also relaxed the states that are stable or nearly so in a larger supercell, of 128 atoms whose images lie 18.4 Å apart, and corrected them likewise. That changed their energies by +0.06 eV at 0, +0.06 eV at 0 with the hole trapped and −0.01 eV at −1. In that cell they and the perfect crystal were last relaxed with four k-points in place of one, which by itself changed their energies by up to 0.01 eV, except that a state with a trapped or a widely spread carrier kept one, and takes that change from a state without it. The results include those changes, while the structures and the relaxation that follows a capture are the first cell's. Any other charge takes the change of the nearest one that was repeated without a trapped carrier. Counting from the valence-band top, the first cell alone gave (0/−1) at 0.63 eV.", "At the level (0/−1) the hole is localised on and around one Au (one with 4 Te neighbours). Its energy is taken from the orbital that it empties, in the distorted cell with that orbital filled, since r²SCAN would spread it out, and moves with the valence-band top from r²SCAN to HSE06. It isn't known whether the defect can turn positive, since no starting structure put a second hole into the first one's distortion.", "At a charge of −1, it has 4 Te at 2.70 to 2.74 Å, where Cd had 4 Te at 2.82 Å. At a charge of 0 the defect has the localised hole. 27% of its orbital is on one Au, with 38% in all on three Te, up to 7.1 Å away. The Au's 4 bonds to Te, of 2.70 to 2.74 Å, hardly change.", "The following capture's numbers are only for information, and aren't settled, since the carrier is loosely trapped, and in an earlier test in GaN such a one's emission came out 0.8 eV too low, or 23% of its gap. At a charge of 0 the defect can capture an electron from the conduction-band bottom, which frees 1.01 eV. The atoms then move, by 2.6 amu^½ Å in mass-weighted distance, and give 0.12 eV to phonons, so the emission peaks at 0.90 eV. Of that relaxation, 0.06 eV is the correction for the cell's size, mostly for the ions' polarisation beyond it. The motion and its forces are only those within the cell. They relax too little within the cell for the phonons' energy to be told from noise, but by a classical estimate the band is 0.18 eV wide at half its height at 300 K. As it came, that energy is 16 meV, for a Huang–Rhys factor of 7.2, which is only for information. The two states' parabolas cross 1.8 eV up, which is the classical barrier to capture without light. Any error in HSE06's gap passes into these energies.", "Where Au has a partly filled d or f shell, its levels are less sure, since r²SCAN misplaces such a shell.", "These further numbers aren't settled. A state at a charge of +1 isn't counted, since this method can't put a further, loosely held hole on the same footing as the trapped first one. If it is counted, then by r²SCAN+rVV10's own states, at +3, +2, +1, 0 and −1, without the trapped one, (+1/0) lies 0.11 eV above the valence-band top. A carrier in a wide orbital is counted from its band edge there, and moves with it from r²SCAN to HSE06. The energy of so spread a hole depends on the cell. At its one k-point, the perfect crystal's highest filled level lies 0.06 eV below the valence-band top.", "In GaN, two holes that spread as far over their neighbours as this one still came out about 0.2 eV too deep, or 6% of its gap, in the larger supercell.", "The formation energies count from the elements at 0 K, and not from a real growth, since a compound that limits that is held out so that predictions can be checked on it. So they don't tell how readily the defect forms, and may be below zero."], "on HSE06": ["Our DFT code then relaxed the perfect cell and six of the defect's structures in HSE06, on the same lattice but without dispersion forces. The perfect cell's atoms hardly moved. The valence-band top is the perfect cell's highest level, moved by HSE06's step from its k-point to the true top, and the gap of 1.6 eV is HSE06's by our DFT code.", "At each structure's end our DFT code searched for a lower electronic state, with the net spin free. The atoms were held in that search, so it can miss a state that is lower only once they have moved. For the states that count it found none more than 0.03 eV lower.", "With r²SCAN+rVV10, VASP also relaxed the states that are stable or nearly so in a larger supercell, of 128 atoms whose images lie 18.4 Å apart, and corrected them likewise. That changed their energies by +0.06 eV at 0 and −0.01 eV at −1. In that cell they and the perfect crystal were last relaxed with four k-points in place of one, which by itself changed their energies by up to 0.01 eV, except that a state with a trapped or a widely spread carrier kept one, and takes that change from a state without it. HSE06 wasn't run in that cell, and its energies at those charges are given the same changes. Any other charge takes the change of the nearest one that was repeated without a trapped carrier. Where its own hole is spread and not trapped, that state takes the change of the one without it.", "As the Fermi level rises through the gap, the defect's charge goes from 0 to −1. (0/−1) lies 0.38 eV above the valence-band top and 1.19 eV below the conduction-band bottom. No positive state was found to be stable in the gap (but no starting structure put a second hole into the first one's distortion).", "Counting from the valence-band top, the study from r²SCAN+rVV10's energies, in the same gap, has (0/−1) at 0.56 eV. That study's energy at a charge of 0 isn't plain r²SCAN's, whose self-interaction tends to spread a carrier. The trapped hole's energy is taken from its orbital, as calculated in the same structure without that carrier.", "At a charge of 0, with one unpaired electron and 57% of the atoms' spin on two Te and one Au, it has 4 Te at 2.73 to 2.76 Å, where Cd had 4 Te at 2.82 Å. At a charge of −1, it has 4 Te at 2.73 to 2.77 Å, where Cd had 4 Te at 2.82 Å.", "In HSE06 some of the charge is in a band at a charge of +2, so that state is left out.", "The defect's own relaxation in HSE06 gained 0.00 eV at 0 and 0.01 eV at −1. With self-interaction taken out, the study in r²SCAN traps a hole 0.56 eV from the valence-band top, at a charge of 0. Methods can differ by half an eV or more on such a carrier, even on one structure.", "At a charge of 0 the defect can capture an electron from the conduction-band bottom, which frees 1.19 eV. The atoms then move, by 2.7 amu^½ Å in mass-weighted distance, and give 0.13 eV to phonons, so the emission peaks at 1.06 eV. Of that relaxation, 0.06 eV is the correction for the cell's size, mostly for the ions' polarisation beyond it. The motion and its forces are only those within the cell. They relax too little within the cell for the phonons' energy to be told from noise, but by a classical estimate the band is 0.20 eV wide at half its height at 300 K. As it came, that energy is 15 meV, for a Huang–Rhys factor of 8.8, which is only for information. The two states' parabolas cross 2.1 eV up, which is the classical barrier to capture without light. Any error in HSE06's gap passes into these energies. This isn't the light of a transition within Au's own d or f shells, which wasn't calculated. With so little relaxation the barrier can't be told from noise either. This hybrid's light, as it's calculated here, wasn't checked against measurement. This capture's relaxation rests on one k-point in the first supercell, and has no usable check on more. ", "Where Au has a partly filled d or f shell, its levels are less sure, since its starting structures and spins come from semilocal functionals, and a hybrid too can misplace such a shell.", "These further numbers aren't settled. States at a charge of +3 and +1 aren't counted, since a carrier is held only weakly or loosely, and a distortion that wasn't calculated might trap it. If they are counted, then by HSE06's own states, at +3, +2, +1, 0 and −1, the uncounted state at a charge of +1 misses being stable by 0.07 eV, and the uncounted state at a charge of +3 misses being stable by 1.01 eV. The energy of so spread a hole depends on the cell. At its one k-point, the perfect crystal's highest filled level lies 0.10 eV below the valence-band top, and the hole gains up to 0.07 eV by exchange with itself."], "on DD-RSH-CAM": ["Our DFT code then relaxed the perfect cell and six of the defect's structures in DD-RSH-CAM, on the same lattice but without dispersion forces. The perfect cell's atoms hardly moved. The valence-band top is the perfect cell's highest level, moved by DD-RSH-CAM's step from its k-point to the true top, and the gap of 2.0 eV is DD-RSH-CAM's by our DFT code. DD-RSH-CAM's share of exact exchange falls from 100% at short range to 13% at long range, which is the inverse of the crystal's electronic permittivity, and is half way between at 0.4 Å.", "At each structure's end our DFT code searched for a lower electronic state, with the net spin free. The atoms were held in that search, so it can miss a state that is lower only once they have moved. For the states that count it found none more than 0.03 eV lower.", "With r²SCAN+rVV10, VASP also relaxed the states that are stable or nearly so in a larger supercell, of 128 atoms whose images lie 18.4 Å apart, and corrected them likewise. That changed their energies by +0.06 eV at 0 and −0.01 eV at −1. In that cell they and the perfect crystal were last relaxed with four k-points in place of one, which by itself changed their energies by up to 0.01 eV, except that a state with a trapped or a widely spread carrier kept one, and takes that change from a state without it. DD-RSH-CAM wasn't run in that cell, and its energies at those charges are given the same changes. Any other charge takes the change of the nearest one that was repeated without a trapped carrier. Where its own hole is spread and not trapped, that state takes the change of the one without it.", "As the Fermi level rises through the gap, the defect's charge goes from 0 to −1. (0/−1) lies 0.49 eV above the valence-band top and 1.47 eV below the conduction-band bottom. No positive state was found to be stable in the gap (but no starting structure put a second hole into the first one's distortion).", "Counting from the valence-band top, the study from r²SCAN+rVV10's energies, in HSE06's gap of 1.6 eV, has (0/−1) at 0.56 eV. That puts (0/−1) 1.01 eV below HSE06's conduction-band bottom. That study's energy at a charge of 0 isn't plain r²SCAN's, whose self-interaction tends to spread a carrier. The trapped hole's energy is taken from its orbital, as calculated in the same structure without that carrier.", "At a charge of 0, with one unpaired electron and 57% of the atoms' spin on two Te and one Au, it has 4 Te at 2.73 to 2.76 Å, where Cd had 4 Te at 2.82 Å. At a charge of −1, it has 4 Te at 2.74 to 2.78 Å, where Cd had 4 Te at 2.82 Å.", "In DD-RSH-CAM some of the charge is in a band at a charge of +2, so that state is left out.", "The defect's own relaxation in DD-RSH-CAM gained 0.01 eV at 0 and 0.01 eV at −1. With self-interaction taken out, the study in r²SCAN traps a hole 0.56 eV from the valence-band top, at a charge of 0. Methods can differ by half an eV or more on such a carrier, even on one structure.", "At a charge of 0 the defect can capture an electron from the conduction-band bottom, which frees 1.47 eV. The atoms then move, by 2.8 amu^½ Å in mass-weighted distance, and give 0.14 eV to phonons, so the emission peaks at 1.33 eV. Of that relaxation, 0.06 eV is the correction for the cell's size, mostly for the ions' polarisation beyond it. The motion and its forces are only those within the cell. They relax too little within the cell for the phonons' energy to be told from noise, but by a classical estimate the band is 0.20 eV wide at half its height at 300 K. As it came, that energy is 15 meV, for a Huang–Rhys factor of 8.9, which is only for information. The two states' parabolas cross 3.2 eV up, which is the classical barrier to capture without light. Any error in DD-RSH-CAM's gap passes into these energies. This isn't the light of a transition within Au's own d or f shells, which wasn't calculated. With so little relaxation the barrier can't be told from noise either. This hybrid's light, as it's calculated here, wasn't checked against measurement. This capture's relaxation rests on one k-point in the first supercell, and has no usable check on more. ", "Where Au has a partly filled d or f shell, its levels are less sure, since its starting structures and spins come from semilocal functionals, and a hybrid too can misplace such a shell.", "These further numbers aren't settled. States at a charge of +3 and +1 aren't counted, since a carrier is held only weakly or loosely, and a distortion that wasn't calculated might trap it. If they are counted, then by DD-RSH-CAM's own states, at +3, +2, +1, 0 and −1, (+1/0) lies 0.06 eV above the valence-band top, and the uncounted state at a charge of +3 misses being stable by 0.71 eV. The energy of so spread a hole depends on the cell. At its one k-point, the perfect crystal's highest filled level lies 0.10 eV below the valence-band top, and the hole gains up to 0.20 eV by exchange with itself."]}, "run_times": ["HSE06 single point, with a search for lower states, in our DFT code, 2 runs (54 atoms): 14 to 19 s each on one H200.", "HSE06 relaxation, with a search for lower states, in our DFT code (54 atoms): 15 s on one H200.", "HSE06 band edges of the host in our DFT code (2 atoms): 6 s on 16 vCPUs (AMD EPYC).", "HSE06 relaxation, with a search for lower states, in our DFT code, 6 runs (54 atoms): 402 to 1,386 s each on 8 vCPUs (AMD EPYC).", "DD-RSH-CAM single point, with a search for lower states, in our DFT code, 2 runs (54 atoms): 14 to 28 s each on one H200.", "DD-RSH-CAM relaxation, with a search for lower states, in our DFT code (54 atoms): 22 s on one H200.", "DD-RSH-CAM band edges of the host in our DFT code (2 atoms): 7 s on 16 vCPUs (AMD EPYC).", "DD-RSH-CAM relaxation, with a search for lower states, in our DFT code, 6 runs (54 atoms): 542 to 1,807 s each on 8 vCPUs (AMD EPYC).", "HSE06 single point of a reference in our DFT code, 2 runs (1 to 2 atoms): 9 to 24 s each on 8 vCPUs (AMD EPYC).", "r²SCAN+rVV10 single point, with a search for lower states, in our DFT code, 3 runs (54 atoms): 55 to 59 s each on 8 vCPUs (AMD EPYC).", "r²SCAN+rVV10 single point of a reference in our DFT code, 2 runs (1 to 2 atoms): 4 to 5 s each on 8 vCPUs (AMD EPYC)."]}